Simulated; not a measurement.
{"formula": "BaSrMnCu2As2O2", "space_group": "I4mm", "property": "band gap", "method": {"name": "HSE06, without phonons or spin–orbit coupling", "program": "dft", "known_error": "In our tests HSE06 left no gap in two magnets that are measured to have one of about 1 eV or more."}, "notes": ["The calculation keeps the crystal's symmetry, so it could miss a gap that needs orbitals or charges to order, or atoms to pair.", "The remaining notes are on the crystal's structure and ground state.", "r²SCAN can give a metal moments that are too large, or that the real one lacks, and can choose the wrong order."], "values": {"band_gap_eV": 0.0}, "structure": {"cell": {"a": 4.087, "c": 18.582}, "sites": [["Ba", "2a", 0, 0, 0], ["Sr", "2a", 0, 0, 0.1901], ["Mn", "2a", 0, 0, 0.6081], ["Cu", "4b", 0, 0.5, 0.338], ["As", "2a", 0, 0, 0.4098], ["As", "2a", 0, 0, 0.7648], ["O", "4b", 0, 0.5, 0.1028]], "relaxed_in": "r²SCAN", "starting_structure": "a calculated one from the Open Quantum Materials Database"}, "ground_state": {"method": "r²SCAN", "program": "dft", "energy_above_hull_meV_per_atom": 15, "band_gap_eV": 0.0, "magnetic_order": "ferromagnetic"}, "notes_on_the_results": {"notes": ["Neither spin has a gap at the Fermi level in HSE06."]}, "run_times": {"this_property": ["HSE06 single point with band energies, 2 runs (9 atoms, 147 k-points, bands at 8 k-points, spin-polarised): 62 to 87 s each on 16 vCPUs (AMD EPYC).", "PBEsol+U single point, 2 runs (9 atoms, 25 k-points, spin-polarised): 7 s each on 4 vCPUs.", "PBEsol+U search for the lowest filling of the orbitals (9 atoms, 25 k-points, spin-polarised, light settings): 8 s on 4 vCPUs (AMD EPYC).", "Together these used 41 vCPU-minutes."]}}